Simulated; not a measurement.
{"formula": "Sn3IrS8", "space_group": "C2/m", "property": "lattice thermal conductivity", "of": {"temperature_K": 600}, "method": {"name": "the phonons' Boltzmann equation with three-phonon, four-phonon and isotope scattering but none by electrons, and wave-like tunnelling between branches, on forces from r²SCAN+rVV10", "program": "The DFT code, phono3py 4.13 and FourPhonon 1.3, with our own scripts for the force constants", "known_error": "In our test on six metals, against the lattice's part in published calculations that have the electrons' scattering, three came within 15% and three were about 2 to 4 times too high, and four carbides and nitrides that we checked for their high values were 4 to 9 times too high."}, "notes": ["The crystal is taken as perfectly ordered, and any mixing of its elements on one kind of site, as in a solid solution, would usually lower the conductivity, and greatly if their masses differ widely.", "The conductivity is a mean over directions, for the perfect lattice as it is at 0 K, whether or not that survives to this temperature.", "The force constants were fitted to the forces in 118 randomly displaced supercells, without the long-range forces of Born charges, which need a gap.", "Across weak bonds the value is the least sure: in three layered crystals, other random supercells moved it by 11 to 24%, and the ratio of the best direction to the worst by up to 37%.", "The strongest bonds set the cubic forces' share, which says little of a loosely held atom.", "The carriers' medians are weighted by the heat that each mode carries, and that of the free path needn't be the product of the other two. These medians follow whichever modes still carry the heat, so more scattering can raise them.", "The carriers' speed along a direction is only its part that way, and the figures that name no direction are of the mean.", "Branches are counted from the lowest at each wavevector.", "The phonons' mesh has 630 wavevectors, and a listed mode's share of the heat is that of all its equivalent wavevectors together. The modes nearest Γ also stand for the longer waves that the mesh misses, so their shares, and those of the lowest frequencies, depend on the mesh.", "Tunnelling between branches is in the conductivity, and is left out of the shares of the heat and of the medians.", "An element's sites are numbered in the order in which the structure lists them.", "The heat capacity and the diffusivity too are the vibrations' alone.", "The supercells' electrons are smeared by 0.2 eV, which weakens any anomaly that comes from the Fermi surface.", "Wavevectors q are in the reciprocal axes of the conventional cell.", "The values leave out spin–orbit coupling."], "caution": "Some of these results are doubtful; see the notes after them.", "values": {"conductivity_W_per_m_K": 4.3, "conductivity_by_axis_W_per_m_K": {"a": 6.1, "b": 5.9, "c": 3.9}, "principal_conductivities_W_per_m_K": [0.82, 5.9, 6.1], "isotopically_pure_conductivity_W_per_m_K": 4.3, "conductivity_in_100_nm_grains_W_per_m_K": 3.0, "conductivity_by_axis_within_one_100_nm_grain_W_per_m_K": {"a": 4.2, "b": 4.2, "c": 2.6}, "frequency_below_which_heat_is_carried_in_100_nm_grains_cm-1": {"50%": 60, "90%": 115}, "percent_of_heat_by_the_lowest_three_branches_in_100_nm_grains": 56, "lattice_thermal_diffusivity_mm2_per_s": 2.2, "isochoric_heat_capacity_MJ_per_m3_K": 1.91, "heat_carriers": {"median_free_path_nm": 27, "median_speed_km_per_s": 2.9, "median_lifetime_ps": 8.9, "percent_of_heat_capacity_that_carries_half_the_heat": 1.4}, "heat_carriers_along_the_best_direction": {"median_speed_km_per_s": 2.3, "median_lifetime_ps": 8.9, "percent_of_heat_capacity_that_carries_half_the_heat": 0.84}, "heat_carriers_along_the_worst_direction": {"median_speed_km_per_s": 1.1, "median_lifetime_ps": 39, "percent_of_heat_capacity_that_carries_half_the_heat": 0.1}, "frequency_below_which_heat_is_carried_cm-1": {"50%": 49, "90%": 109}, "percent_of_heat_by_frequency_cm-1": {"0 to 20": 7, "20 to 40": 29, "40 to 60": 26, "60 to 80": 11, "80 to 100": 12, "100 to 120": 10, "120 to 140": 2, "over 140": 3}, "percent_of_heat_by_branch": {"1": 15, "2": 20, "3": 31, "4": 3, "5": 8, "6": 3, "7 to 36": 20}, "modes_that_carry_the_most_heat": [{"branch": 3, "at": "q = (3/35, 1/9, −1/7)", "equivalent_wavevectors": 4, "frequency_cm-1": 31, "speed_km_per_s": 4.8, "lifetime_ps": 49, "percent_of_heat": 4.5}, {"branch": 3, "at": "q = (1/5, 0, 0)", "equivalent_wavevectors": 2, "frequency_cm-1": 30, "speed_km_per_s": 4.7, "lifetime_ps": 63, "percent_of_heat": 3.7}, {"branch": 3, "at": "q = (0, 1/9, 0)", "equivalent_wavevectors": 2, "frequency_cm-1": 28, "speed_km_per_s": 5.4, "lifetime_ps": 52, "percent_of_heat": 2.6}, {"branch": 3, "at": "q = (1/5, 1/9, 0)", "equivalent_wavevectors": 4, "frequency_cm-1": 42, "speed_km_per_s": 4.9, "lifetime_ps": 17, "percent_of_heat": 1.8}, {"branch": 1, "at": "q = (3/35, 0, −1/7)", "equivalent_wavevectors": 2, "frequency_cm-1": 10, "speed_km_per_s": 1.8, "lifetime_ps": 210, "percent_of_heat": 1.8}, {"branch": 3, "at": "q = (2/7, 1/9, −1/7)", "equivalent_wavevectors": 4, "frequency_cm-1": 48, "speed_km_per_s": 5.1, "lifetime_ps": 16, "percent_of_heat": 1.7}, {"branch": 3, "at": "q = (2/7, 0, −1/7)", "equivalent_wavevectors": 2, "frequency_cm-1": 41, "speed_km_per_s": 5.3, "lifetime_ps": 20, "percent_of_heat": 1.5}, {"branch": 2, "at": "q = (1/5, 1/9, 0)", "equivalent_wavevectors": 4, "frequency_cm-1": 25, "speed_km_per_s": 3.0, "lifetime_ps": 38, "percent_of_heat": 1.5}], "heat_capacity_weighted_anharmonic_linewidth_percent_of_frequency": 3.2, "cubic_forces_at_classical_thermal_displacements_percent_of_harmonic": 23, "four_phonon_percent_of_heat_carrying_phonons_scattering": 10, "tunnelling_percent_of_conductivity": 5}, "structure": {"cell": {"a": 12.724, "b": 7.318, "c": 8.293, "beta": 139.12}, "sites": [["Sn", "2a", 0, 0, 0], ["Sn", "4e", 0.25, 0.25, 0], ["Ir", "2b", 0, 0.5, 0], ["S", "4i", 0.0303, 0, 0.7262], ["S", "4i", 0.4664, 0, 0.2475], ["S", "8j", 0.1986, 0.2678, 0.2448]], "relaxed_in": "r²SCAN+rVV10", "starting_structure": "a calculated one, made by putting other elements into a structure from the Materials Project or the Crystallography Open Database and relaxing it with the learned potential PET-OMat"}, "ground_state": {"method": "r²SCAN+rVV10", "program": "dft", "energy_above_hull_meV_per_atom": 35, "magnetic_order": "none"}, "notes_on_the_results": {"notes": ["Its phonons live so long that scattering by electrons, which is left out, may well dominate. So the conductivity may be several times too high, and fall too fast with temperature.", "The direction of the lowest principal value lies 1° from the normal to a and b.", "In r²SCAN+rVV10 the crystal has no gap, or one of under 0.1 eV. Heat that electrons carry, which is most of a good metal's, is left out, and so is their scattering of phonons. In our test, InAs, InSb and black phosphorus, whose calculated gaps are under 0.1 eV, came within 13% of their measured conductivities. Cu, TiC and θ-TaN came within 15% of the lattice's part in published calculations that have that scattering, but W was 4 times as high. Al was about 2 to 3.5 times as high as published even without it. TiN, HfN, TaC and NbC, which were checked for their high values, were 4 to 9 times as high as published lattice parts.", "The conductivity would be 11% higher without four-phonon scattering, and 1% lower in the relaxation-time approximation.", "Our own correction for the longest sound waves, which phono3py's mesh samples poorly, gives 11% of the conductivity.", "The grains' walls are taken to scatter every phonon. The conductivity in grains includes 0.21 W/(m K) of tunnelling, which was calculated again with the walls' scattering added to the modes' widths. The values by axis within one grain include tunnelling.", "Tunnelling isn't calculated again for the mean values without four-phonon scattering and with one isotope of each element, but is held at 0.21 W/(m K).", "By the fitted force constants, the lowest optical mode at Γ is 74 cm⁻¹, with 87% of its kinetic energy on Sn (86% on Sn2) and 13% on S; and the lowest mode of the waves that double the cell, at q = (0, 0, 1/2), is 31 cm⁻¹, moving the atoms mostly along a, with 44% of its kinetic energy on Sn (32% on Sn2 and 11% on Sn1), 28% on S (13% on S3) and 28% on Ir. Under 40 cm⁻¹ the fit can be off by tens of cm⁻¹, and can hide a weak instability. A mode can be low because its atoms are heavy, so these shares needn't show which atom is held most loosely. But a separate calculation by frozen waves gave 9 cm⁻¹ for the lowest mode of the waves that double the cell. So at least one of the two calculations is off there, and the conductivity may be too.", "In its harmonic spectrum, by frozen waves, a mode at Γ or on the zone's boundary is too soft, beside the calculation's noise, to be sure of its frequency or that it's real.", "The remaining notes are on the crystal's structure and ground state.", "The ground state's Fermi level lies about 0.3 eV below a gap of about 1.7 eV, with 1 hole between them for every 12 atoms."]}, "run_times": {"this_property": ["Drawing of randomly displaced supercells: 2 s on 4 vCPUs (Intel Xeon).", "r²SCAN+rVV10 single point, 122 runs: from 11 s (48 atoms, 18 k-points) to 43 s (60 atoms, 30 k-points) on 16 vCPUs (AMD EPYC), summing to 48 min.", "phono3py and FourPhonon, phonon Boltzmann transport with three-phonon scattering and randomly sampled four-phonon processes, after a fit of force constants to given forces (12 atoms, 630 three-phonon q-points): 5.0 min on 16 vCPUs (AMD EPYC).", "Together these used 14 vCPU-hours."]}}